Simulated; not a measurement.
{"material": "amorphous LaAlO₃", "defect": "Al in place of La", "method": "These results are calculated by density functional theory, in the hybrid HSE06 unless a key names another functional. The film is modelled by 6 periodic cells, with no surface, which were chosen from 8 for a low energy and a wide gap. First the learned potential PET-MAD-S 1.6 quenched them from the melt at about 60 K/ps, with springs to keep hot anions from pairing. r²SCAN then aged each by keeping whichever of over 100 local disturbances lowered it, and r²SCAN+rVV10 relaxed it to zero stress. Plain r²SCAN then relaxed its atoms once more. Each site is a random La atom of a cell. The film only relaxes about the defect, and isn't melted or annealed with it, so an impurity that was there during growth may be bonded otherwise. Our plane-wave PAW DFT code relaxed each charge at fixed volume and spin, first in r²SCAN (500 eV) from distorted starts and from the neighbouring charges' structures, and then in HSE06 (450 eV) from the best of those, at the k-point (¼, ¼, ¼), with Γ too for the band edges. Spin–orbit coupling and zero-point motion are left out. Charged cells have Kumagai and Oba's correction, and vertical levels that of Gake et al., both in our own code, with the film's dielectric constants from perturbation theory in r²SCAN, at Γ in one to three of its cells. A carrier that is trapped away from the defect gets a point charge of its own, even in a neutral cell. Where such a neutral has one pair and no spin, the defect's point charge is shifted by the dipole of the ions' moves. With a distant carrier the correction is rough, and can be off by more than the error stated below.", "known_error": "In our tests, mostly on vacancies, H and main-group guests in oxides and nitrides, a site's thermodynamic level in HSE06 moved by 0.05 eV in VASP at the same structures (root mean square), by 0.2 in a cell four times as large, and by 0.2 with 60% more starts, which moved a mean of six sites by 0.1. Most hardly moved, and a few by 1 eV or more. Those starts moved HSE06's vertical levels by 0.4 eV, and formation energies in both HSE06 and r²SCAN by 0.2, apart from two sites in Si₃N₄. Where we compared them, HSE06's gaps of such cells lay from about 1.5 eV under measured ones (SiO₂ and AlN) to about 1 over (Nb₂O₅), so whether a level near an edge is in a real film's gap isn't settled.", "check_against_measurements": "In HSE06, eleven vertical levels in amorphous oxides were 0.9 eV from measured absorption, photoemission and detrapping energies (root mean square), which misses our bar of 0.6, though an absorption also has the attraction that these leave out. The error in a change was 1.2 eV, against 2.1 for predicting none. HSE06's thermodynamic levels in two silicate glasses failed against redox potentials in melts: under 80% of pairs were in order, and changes were worse than predicting none. A melt compensates each charge and these cells don't, and the errors follow the defect's charge, by about 1 eV for each unit.", "definitions": "A level is the Fermi level at which two relaxed charges are equal in energy, whatever barrier lies between them. A vertical level keeps the atoms of its first charge, and has no attraction between electron and hole. Each method's edges are its own highest filled and lowest empty levels of the same cell with nothing added. They can be tail states, and they and the film's own traps can lie on the miscoordinated atoms that a fast quench leaves. U is the level at which a charge gains an electron less that at which it loses one. It is given only at sites where every carrier is on or beside the defect, and the spin on the Al changes in both steps with no bond between anions made or broken, so its mean needn't be the difference of the mean levels. A carrier counts as spread if under about half of it lies in a sphere of 15 atoms' volume. So small a cell can't hold a shallow, hydrogen-like state. A state with no unpaired electron is spin-restricted. Each method has its own state of each charge, which is the lowest that it found before any correction, except that one with a spread carrier has to be 0.7 eV lower to count, and one with a carrier trapped elsewhere 0.5 eV. Charges that weren't tried can be lower, as the film itself can trap further carriers. A bond is any contact within 0.45 Å of the covalent radii's sum that no third atom bridges at over 80°. But two cations, or two anions, that have two N or O neighbours in common count as bonded only if they share a filled orbital near the gap. Formation energies have the Fermi level at the method's own valence edge, and exchange atoms with fcc Al and double hcp La. They leave out what the glass itself gained, where undoing the defect shows a gain. If the Al held all the change, its formal valence would be the charge plus 3. An atom's spin or share is that in its Voronoi cell. Where a state lists contacts between the film's cations, two that have an N or O neighbour in common appear only if they share a filled orbital near the gap. A real bond can be missing from that list.", "charges_tried": ["+1", "0", "−1"], "site": "5 of 6", "place_angstrom": [8.74, 2.22, 5.39], "bonds_of_the_La_that_was_there_in_r2scan": "O at 2.32, O at 2.44, O at 2.49, O at 2.58, O at 2.70, O at 2.71, O at 2.81 Å", "the_host_cells_atoms_by_number_of_bonds_in_r2scan": {"Al": {"4": 17, "5": 4}, "La": {"5": 2, "6": 3, "7": 13, "8": 3}, "O": {"3": 23, "4": 38, "5": 2}}, "structure_before_relaxing_made_from_the_r2scan_host": {"lattice_angstrom": [[12.096, -0.073, 0.108], [-0.079, 11.02, -0.047], [0.104, -0.046, 11.244]], "positions_angstrom": {"Al1": [0.77, 8.32, 5.55], "Al2": [2.89, 8.77, 4.11], "Al3": [4.6, 5.72, 1.09], "Al4": [5.71, 1.34, 2.55], "Al5": [9.34, 0.6, 2.74], "Al6": [5.94, 9.63, 8.11], "Al7": [11.64, 0.06, 6.78], "Al8": [9.26, 5.46, 4.61], "Al9": [7.1, 4.08, 8.03], "Al10": [11.42, 5.72, 6.35], "Al11": [1.93, 6.3, 7.54], "Al12": [6.08, 7.78, 10.46], "Al13": [5.08, 6.49, 6.6], "Al14": [11.59, 6.5, 3.32], "Al15": [3.02, 8.82, 7.15], "Al16": [7.51, 5.33, 10.33], "Al17": [8.92, 10.6, 7.87], "Al18": [7.37, 9.77, 1.69], "Al19": [12.08, 1.27, 9.54], "Al20": [9.85, -0.16, 10.96], "Al21": [2.77, 9.16, 10.23], "La22": [2.31, 1.0, 4.18], "La23": [10.64, 4.57, 9.66], "La24": [2.7, 2.01, 0.45], "La25": [9.86, 9.1, 4.39], "La26": [9.48, 7.28, 0.85], "La27": [1.43, 6.04, 11.43], "La28": [11.6, 3.18, 2.11], "La29": [7.63, 3.83, 2.19], "La30": [2.76, 5.39, 3.71], "La31": [8.23, 7.25, 7.61], "La32": [3.66, 0.78, 8.26], "La33": [4.22, 4.38, 9.4], "La34": [6.47, 6.92, 3.92], "La35": [6.75, 1.45, 10.27], "La36": [4.19, 9.48, 1.5], "La37": [0.3, 10.07, 1.31], "La38": [5.9, 10.49, 5.09], "La39": [1.32, 3.11, 7.17], "La40": [5.02, 3.24, 5.57], "La41": [11.62, 8.39, 9.1], "O42": [11.49, 2.68, 8.63], "O43": [7.3, 10.29, 7.16], "O44": [4.6, 9.65, 7.0], "O45": [2.32, 9.49, 5.63], "O46": [11.35, 8.01, 2.48], "O47": [9.45, 2.34, 2.91], "O48": [8.75, 7.04, 5.16], "O49": [3.62, 3.14, 7.52], "O50": [7.16, 2.69, 7.01], "O51": [4.24, 8.27, 10.6], "O52": [6.11, 10.66, 2.53], "O53": [11.71, 9.58, 5.78], "O54": [2.76, 3.28, 4.66], "O55": [4.47, 2.16, 10.04], "O56": [4.62, 8.75, 3.91], "O57": [11.27, 0.91, 11.1], "O58": [-0.23, -0.1, 8.42], "O59": [3.54, 6.91, 1.84], "O60": [8.41, 5.06, 8.61], "O61": [12.29, 3.92, 11.41], "O62": [4.32, 0.97, 5.65], "O63": [11.53, 6.98, 5.07], "O64": [2.51, 9.65, 8.6], "O65": [7.77, 4.57, 4.43], "O66": [1.98, 5.44, 9.04], "O67": [6.65, 3.78, 9.73], "O68": [1.1, 1.65, 2.17], "O69": [12.77, 1.2, 6.09], "O70": [11.29, 6.51, 10.73], "O71": [5.56, -0.17, 9.3], "O72": [1.31, 8.35, 10.8], "O73": [10.83, -0.25, 2.89], "O74": [5.66, 6.04, -0.34], "O75": [2.19, 9.79, 2.88], "O76": [5.73, 5.24, 2.34], "O77": [1.04, 5.3, 6.37], "O78": [2.63, 10.62, 0.06], "O79": [8.4, 11.07, 4.15], "O80": [8.85, 0.26, 9.56], "O81": [6.43, 9.0, 0.47], "O82": [10.46, 9.27, 11.1], "O83": [8.1, 8.48, 2.64], "O84": [10.34, 4.51, 5.63], "O85": [10.87, 6.28, 7.9], "O86": [10.03, 5.63, 3.01], "O87": [1.72, 1.71, 9.43], "O88": [9.61, 9.0, 7.96], "O89": [6.29, 7.61, 6.07], "O90": [1.84, 7.41, 4.37], "O91": [8.64, 4.79, 0.24], "O92": [3.54, 7.05, 7.26], "O93": [5.81, 5.16, 7.52], "O94": [4.0, 1.18, 2.36], "O95": [3.38, 4.54, 0.5], "O96": [6.25, 8.08, 8.74], "O97": [9.91, 0.51, 6.69], "O98": [7.94, 7.06, 10.34], "O99": [1.18, 7.84, 7.22], "O100": [4.66, 5.67, 5.09], "O101": [8.62, 0.02, 1.17], "O102": [6.44, 2.14, 1.2], "O103": [12.73, 5.33, 2.68], "O104": [6.43, 2.05, 4.0], "Al105": [8.74, 2.22, 5.39]}}, "gap_in_hse06_ev": 5.19, "gap_in_r2scan_ev": 4.09, "levels": [{"charges": "+1/0", "above_valence_edge_in_hse06_ev": 1.01, "below_conduction_edge_in_hse06_ev": 4.18, "above_valence_edge_in_r2scan_ev": 0.34, "notes_on_hse06": ["Here a carrier lies mainly on the film's atoms beyond the defect's first neighbours at charge +1, in a trap that the film has anyway or that the defect made."]}, {"charges": "0/−1", "above_valence_edge_in_hse06_ev": 5.11, "below_conduction_edge_in_hse06_ev": 0.09, "above_valence_edge_in_r2scan_ev": 4.29}], "vertical_levels": [{"from_charge": "−1", "to_charge": "0", "above_valence_edge_in_hse06_ev": 2.51, "below_conduction_edge_in_hse06_ev": 2.68}], "states_in_hse06": [{"charge": "+1", "unpaired_electrons": 1, "carriers": "some trapped elsewhere in the film", "lowest_of_the_charges_tried_at_fermi_levels": "below 1.01 eV", "formation_energy_in_r2scan_ev": 2.16, "correction_included_in_hse06_ev": -0.25, "bonds_of_the_added_Al": "O at 1.72, O at 1.83, O at 1.83, O at 1.85 Å", "atoms_with_most_spin": [{"atom": "O48", "spin": 0.52, "from_the_added_atom_angstrom": 4.3, "bonds": "Al at 1.79, La at 2.60, La at 2.65 Å"}, {"atom": "O86", "spin": 0.47, "from_the_added_atom_angstrom": 4.8, "bonds": "Al at 1.86, La at 2.53, La at 2.59, La at 2.84 Å"}], "other_minima": [{"uncorrected_energy_over_this_in_hse06_ev": 0.23, "unpaired_electrons": 1}], "unpaired_electrons_tried_in_either_method": [1], "starts": {"HSE06": 4, "r²SCAN": 15}, "largest_force_ev_per_angstrom": 0.034, "relaxed_positions_of_atoms_that_moved_over_0.15_angstrom": {"Al1": [0.79, 8.56, 5.61], "Al4": [5.66, 1.45, 2.36], "Al6": [6.1, 9.72, 8.16], "Al7": [11.63, 0.26, 6.7], "Al8": [9.32, 4.59, 5.3], "Al9": [7.31, 3.89, 7.51], "Al10": [11.75, 6.04, 6.37], "Al11": [2.09, 6.4, 7.54], "Al12": [5.75, 7.86, 10.49], "Al13": [5.18, 6.38, 6.44], "Al14": [11.26, 6.28, 3.63], "Al15": [3.26, 8.9, 7.15], "Al16": [7.42, 5.24, 10.44], "Al20": [9.82, -0.37, 10.97], "Al21": [2.6, 9.17, 10.25], "La23": [10.27, 4.58, 9.57], "La24": [2.53, 2.13, 0.42], "La26": [9.49, 7.07, 1.0], "La27": [1.4, 5.87, 11.45], "La28": [11.64, 3.16, 2.4], "La29": [7.87, 3.76, 2.51], "La30": [2.57, 5.5, 3.79], "La33": [4.3, 4.39, 9.28], "La34": [6.18, 7.04, 3.6], "La35": [6.9, 1.55, 10.26], "La36": [4.1, 9.72, 1.53], "La38": [5.91, 10.68, 5.05], "La39": [1.18, 3.26, 7.44], "La40": [4.85, 3.21, 5.44], "La41": [11.53, 8.25, 9.16], "O42": [11.39, 2.68, 8.92], "O44": [4.8, 9.72, 7.01], "O45": [2.41, 9.58, 5.74], "O46": [10.96, 7.83, 2.7], "O47": [9.59, 2.24, 2.04], "O48": [8.27, 5.66, 4.32], "O50": [7.31, 2.32, 6.69], "O51": [4.07, 8.3, 10.7], "O53": [11.85, 9.92, 5.59], "O54": [2.79, 3.28, 4.35], "O55": [4.58, 2.29, 9.97], "O56": [4.62, 8.95, 3.94], "O57": [11.38, 0.49, 11.08], "O58": [-0.36, -0.1, 8.3], "O59": [3.87, 6.83, 2.09], "O60": [8.7, 4.79, 6.97], "O61": [12.87, 3.61, 11.78], "O63": [11.45, 7.38, 5.24], "O65": [9.2, 2.98, 4.73], "O66": [2.13, 5.47, 9.01], "O67": [7.23, 3.83, 9.3], "O68": [1.02, 1.44, 2.21], "O69": [12.75, 1.48, 6.15], "O70": [11.26, 6.18, 10.84], "O76": [6.03, 5.22, 2.16], "O77": [1.3, 5.39, 6.32], "O78": [2.45, 10.62, 0.08], "O79": [8.36, 11.41, 4.22], "O81": [6.43, 8.67, 0.61], "O82": [10.26, 8.99, 11.05], "O83": [8.01, 8.57, 2.86], "O84": [11.02, 5.0, 5.15], "O85": [10.99, 6.12, 7.93], "O86": [9.88, 5.35, 2.81], "O88": [9.72, 8.94, 7.68], "O89": [6.48, 7.42, 5.96], "O90": [1.83, 7.56, 4.48], "O91": [8.47, 4.78, 0.38], "O92": [3.7, 7.11, 7.2], "O93": [5.86, 4.94, 7.3], "O94": [3.96, 1.14, 2.14], "O95": [3.49, 4.62, 0.38], "O96": [6.39, 8.16, 8.9], "O97": [9.83, 0.64, 6.62], "O98": [8.46, 6.38, 9.64], "O101": [8.59, -0.16, 1.15], "O102": [6.53, 2.24, 1.1], "O103": [12.59, 5.46, 2.76], "O104": [6.19, 2.21, 3.83], "Al105": [8.65, 1.61, 5.61]}}, {"charge": "0", "unpaired_electrons": 0, "lowest_of_the_charges_tried_at_fermi_levels": "above 1.01 eV and below 5.11 eV", "formation_energy_in_r2scan_ev": 2.49, "bonds_of_the_added_Al": "O at 1.72, O at 1.83, O at 1.84, O at 1.85 Å", "other_minima": [{"uncorrected_energy_over_this_in_hse06_ev": 0.42, "unpaired_electrons": 0}], "unpaired_electrons_tried_in_either_method": [0], "starts": {"HSE06": 3, "r²SCAN": 16}, "largest_force_ev_per_angstrom": 0.029, "relaxed_positions_of_atoms_that_moved_over_0.15_angstrom": {"Al1": [0.74, 8.7, 5.8], "Al2": [2.78, 8.93, 4.24], "Al3": [4.6, 5.57, 1.05], "Al4": [5.7, 1.37, 2.36], "Al6": [6.06, 9.71, 8.17], "Al7": [11.65, 0.36, 6.74], "Al8": [9.16, 4.64, 5.22], "Al9": [7.33, 3.95, 7.45], "Al10": [11.63, 6.05, 6.37], "Al11": [2.09, 6.41, 7.51], "Al12": [5.75, 7.83, 10.52], "Al13": [5.19, 6.42, 6.41], "Al14": [11.17, 5.95, 3.28], "Al15": [3.17, 8.89, 7.22], "Al16": [7.4, 5.22, 10.37], "Al18": [7.33, 9.61, 1.76], "Al20": [9.83, -0.34, 11.02], "La22": [2.16, 1.13, 4.21], "La23": [10.47, 4.48, 9.82], "La25": [10.01, 9.11, 4.43], "La26": [9.44, 7.06, 0.96], "La28": [11.54, 3.08, 2.0], "La29": [7.85, 3.75, 2.44], "La30": [2.49, 5.57, 3.86], "La33": [4.33, 4.41, 9.17], "La34": [6.27, 6.91, 3.62], "La35": [6.9, 1.59, 10.18], "La36": [4.09, 9.64, 1.61], "La39": [1.13, 3.38, 7.55], "La40": [4.9, 3.24, 5.34], "La41": [11.53, 8.2, 9.18], "O42": [11.34, 2.58, 8.84], "O44": [4.76, 9.68, 7.01], "O45": [2.4, 9.67, 5.8], "O46": [10.91, 7.63, 2.85], "O47": [9.5, 2.13, 2.04], "O48": [7.9, 5.38, 4.27], "O49": [3.47, 3.18, 7.41], "O50": [7.35, 2.37, 6.66], "O51": [4.09, 8.32, 10.73], "O53": [11.91, 10.1, 5.54], "O54": [2.87, 3.32, 4.24], "O55": [4.58, 2.29, 9.88], "O56": [4.5, 8.86, 3.94], "O57": [11.36, 0.59, 11.11], "O59": [3.56, 6.69, 1.92], "O60": [8.7, 4.89, 6.93], "O61": [12.39, 3.85, 11.3], "O63": [11.31, 7.69, 5.95], "O64": [2.74, 9.77, 8.66], "O65": [9.36, 2.98, 4.8], "O66": [2.15, 5.46, 8.95], "O67": [7.14, 3.87, 9.22], "O68": [1.09, 1.49, 2.07], "O69": [12.78, 1.6, 6.22], "O70": [11.27, 6.39, 10.85], "O73": [10.73, -0.37, 2.92], "O76": [5.91, 5.17, 2.11], "O77": [1.23, 5.49, 6.25], "O78": [2.49, 10.63, 0.13], "O79": [8.39, 11.38, 4.28], "O81": [6.46, 8.56, 0.67], "O82": [10.37, 9.05, 11.11], "O83": [8.05, 8.52, 2.92], "O84": [10.8, 5.35, 4.97], "O85": [11.22, 5.84, 8.04], "O86": [10.01, 5.09, 2.31], "O89": [6.48, 7.5, 5.97], "O90": [1.62, 7.67, 4.55], "O91": [8.39, 4.64, 0.28], "O92": [3.73, 7.09, 7.2], "O93": [5.87, 4.98, 7.22], "O94": [4.0, 1.07, 2.14], "O95": [3.43, 4.5, 0.27], "O96": [6.37, 8.17, 8.93], "O97": [9.82, 0.65, 6.7], "O98": [8.46, 6.43, 9.72], "O99": [1.36, 8.01, 7.41], "O100": [4.61, 5.71, 4.93], "O101": [8.58, -0.24, 1.2], "O102": [6.48, 2.15, 1.05], "O104": [6.24, 2.17, 3.8], "Al105": [8.69, 1.62, 5.63]}}, {"charge": "−1", "unpaired_electrons": 1, "carriers": "on or beside the defect", "lowest_of_the_charges_tried_at_fermi_levels": "above 5.11 eV", "formation_energy_in_r2scan_ev": 6.79, "correction_included_in_hse06_ev": 0.33, "bonds_of_the_added_Al": "O at 1.70, O at 1.78, O at 1.82 Å", "atoms_with_most_spin": [{"atom": "Al105", "spin": 0.51}, {"atom": "La38", "spin": 0.13, "from_the_added_atom_angstrom": 3.2, "bonds": "O at 2.26, O at 2.42, O at 2.50, O at 2.57, O at 2.68, O at 2.93, O at 3.00, O at 3.14 Å"}], "other_minima": [{"uncorrected_energy_over_this_in_hse06_ev": -0.17, "unpaired_electrons": 1, "carriers": "some trapped elsewhere in the film"}, {"uncorrected_energy_over_this_in_hse06_ev": 0.48, "unpaired_electrons": 1}], "unpaired_electrons_tried_in_either_method": [1], "starts": {"HSE06": 4, "r²SCAN": 22}, "largest_force_ev_per_angstrom": 0.042, "relaxed_positions_of_atoms_that_moved_over_0.15_angstrom": {"Al4": [5.66, 1.4, 2.38], "Al5": [9.38, 0.65, 2.48], "Al8": [9.12, 4.31, 5.63], "Al10": [11.61, 5.8, 6.31], "Al11": [2.06, 6.37, 7.56], "Al12": [5.7, 7.91, 10.51], "Al16": [7.35, 5.42, 10.78], "Al17": [8.97, 10.47, 7.82], "Al20": [9.83, -0.36, 10.88], "Al21": [2.57, 9.26, 10.19], "La23": [10.31, 4.59, 9.39], "La24": [2.45, 2.14, 0.38], "La25": [10.0, 9.18, 4.2], "La26": [9.59, 7.05, 0.99], "La28": [11.67, 3.31, 2.41], "La29": [7.78, 3.68, 2.73], "La30": [2.91, 5.43, 3.75], "La31": [8.19, 7.12, 7.67], "La34": [6.46, 6.81, 3.8], "La36": [4.1, 9.67, 1.49], "La39": [1.12, 3.15, 7.15], "La41": [11.54, 8.24, 9.12], "O42": [11.37, 2.67, 8.78], "O47": [9.56, 2.31, 2.1], "O48": [8.02, 5.33, 4.69], "O49": [3.38, 3.18, 7.51], "O50": [6.2, 2.61, 7.76], "O51": [4.06, 8.43, 10.58], "O53": [11.8, 9.63, 5.63], "O57": [11.33, 0.57, 11.01], "O58": [-0.39, -0.13, 8.27], "O59": [3.36, 6.91, 1.67], "O60": [8.6, 4.51, 7.35], "O61": [12.79, 3.65, 11.75], "O65": [8.87, 2.77, 4.89], "O66": [2.13, 5.54, 9.07], "O67": [7.35, 3.95, 9.81], "O70": [11.28, 6.17, 10.7], "O72": [1.17, 8.35, 10.7], "O76": [5.33, 5.21, 2.54], "O77": [1.21, 5.39, 6.39], "O78": [2.41, 10.66, 0.07], "O79": [8.47, 11.15, 3.94], "O81": [6.38, 8.73, 0.61], "O82": [10.34, 9.03, 10.99], "O84": [10.86, 4.42, 5.65], "O86": [10.3, 5.48, 2.66], "O87": [1.65, 1.64, 9.3], "O88": [9.63, 8.85, 7.79], "O89": [6.48, 7.58, 6.04], "O91": [7.9, 5.37, 1.12], "O92": [3.65, 7.16, 7.27], "O93": [5.96, 5.41, 7.8], "O94": [3.96, 1.1, 2.15], "O95": [3.41, 4.54, 0.34], "O96": [6.41, 8.14, 8.95], "O97": [9.84, 0.35, 6.47], "O98": [8.51, 6.37, 9.9], "O100": [4.76, 5.6, 5.25], "O101": [8.61, -0.2, 1.08], "O102": [6.57, 2.23, 1.15], "O103": [12.91, 5.41, 2.8], "O104": [6.14, 2.18, 3.85], "Al105": [8.61, 1.18, 5.42]}}]}